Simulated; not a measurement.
{"formula": "CoNbO4", "space_group": "C2/m", "property": "lattice thermal conductivity", "of": {"temperature_K": 600}, "method": {"name": "the phonons' Boltzmann equation with three-phonon, four-phonon and isotope scattering, and wave-like tunnelling between branches, on forces from r²SCAN+U", "program": "The DFT code, phono3py 4.13 and FourPhonon 1.3, with our own scripts for the force constants", "known_error": "In our test of r²SCAN near 300 K on 44 crystals that are bonded in three dimensions, it lay typically 13% above single crystals' measured values and 50% above polycrystals', and one in ten was off by a factor of 2."}, "notes": ["The crystal is taken as perfectly ordered, and any mixing of its elements on one kind of site, as in a solid solution, would usually lower the conductivity, and greatly if their masses differ widely.", "The conductivity is a mean over directions, for the perfect lattice as it is at 0 K, whether or not that survives to this temperature.", "The force constants were fitted to the forces in 118 randomly displaced supercells, with Born charges found by perturbation theory with r²SCAN+U.", "The strongest bonds set the cubic forces' share, which says little of a loosely held atom.", "The carriers' medians are weighted by the heat that each mode carries, and that of the free path needn't be the product of the other two. These medians follow whichever modes still carry the heat, so more scattering can raise them.", "Branches are counted from the lowest at each wavevector.", "The phonons' mesh has 910 wavevectors, and a listed mode's share of the heat is that of all its equivalent wavevectors together. The modes nearest Γ also stand for the longer waves that the mesh misses, so their shares, and those of the lowest frequencies, depend on the mesh.", "Tunnelling between branches is in the conductivity, and is left out of the shares of the heat and of the medians.", "The grains' walls are taken to scatter every phonon. The values by axis within one grain have the bulk crystal's tunnelling.", "Wavevectors q are in the reciprocal axes of the conventional cell.", "The remaining notes are on the crystal's structure and ground state.", "In a compound of low-spin Fe, Co or Ni without moments, the gap in r²SCAN+U can be too wide as well as too narrow."], "structure": {"cell": {"a": 12.075, "b": 3.803, "c": 6.456, "beta": 107.86}, "sites": [["Co", "4i", 0.2052, 0, 0.3283], ["Nb", "4i", 0.1049, 0, 0.7365], ["O", "4i", 0.0569, 0, 0.3625], ["O", "4i", 0.1438, 0, 0.026], ["O", "4i", 0.2639, 0, 0.6395], ["O", "4i", 0.3587, 0, 0.3025]], "relaxed_in": "r²SCAN+U (U = 2.3 eV on Co)", "starting_structure": "a measured one from the Crystallography Open Database"}, "values": {"conductivity_W_per_m_K": 12, "conductivity_by_axis_W_per_m_K": {"a": 11, "b": 15, "c": 11}, "isotopically_pure_conductivity_W_per_m_K": 12, "conductivity_in_100_nm_grains_W_per_m_K": 8.0, "conductivity_by_axis_within_one_100_nm_grain_W_per_m_K": {"a": 6.7, "b": 10, "c": 7.2}, "frequency_below_which_heat_is_carried_in_100_nm_grains_cm-1": {"50%": 119, "90%": 347}, "percent_of_heat_by_the_lowest_three_branches_in_100_nm_grains": 64, "lattice_thermal_diffusivity_mm2_per_s": 3.8, "isochoric_heat_capacity_MJ_per_m3_K": 3.18, "heat_carriers": {"median_free_path_nm": 40, "median_speed_km_per_s": 3.8, "median_lifetime_ps": 8.3, "percent_of_heat_capacity_that_carries_half_the_heat": 1.1}, "frequency_below_which_heat_is_carried_cm-1": {"50%": 88, "90%": 294}, "percent_of_heat_by_frequency_cm-1": {"0 to 50": 22, "50 to 100": 36, "100 to 150": 18, "150 to 200": 7, "200 to 250": 4, "250 to 300": 3, "300 to 350": 3, "350 to 400": 2, "over 400": 5}, "percent_of_heat_by_branch": {"1": 34, "2": 25, "3": 17, "4": 4, "5": 2, "6": 1, "7 to 36": 16}, "modes_that_carry_the_most_heat": [{"branch": 2, "at": "q = (0, 1/13, 0)", "equivalent_wavevectors": 2, "frequency_cm-1": 25, "speed_km_per_s": 3.8, "lifetime_ps": 160, "percent_of_heat": 2.4}, {"branch": 1, "at": "q = (1/5, 0, 0)", "equivalent_wavevectors": 2, "frequency_cm-1": 18, "speed_km_per_s": 3.1, "lifetime_ps": 260, "percent_of_heat": 2.0}, {"branch": 1, "at": "q = (0, 1/13, 0)", "equivalent_wavevectors": 2, "frequency_cm-1": 20, "speed_km_per_s": 3.0, "lifetime_ps": 200, "percent_of_heat": 2.0}, {"branch": 1, "at": "q = (1/5, 0, −1/7)", "equivalent_wavevectors": 2, "frequency_cm-1": 29, "speed_km_per_s": 3.5, "lifetime_ps": 140, "percent_of_heat": 1.9}, {"branch": 1, "at": "q = (1/5, 1/13, 0)", "equivalent_wavevectors": 4, "frequency_cm-1": 34, "speed_km_per_s": 4.6, "lifetime_ps": 52, "percent_of_heat": 1.8}, {"branch": 2, "at": "q = (0, 0, 1/7)", "equivalent_wavevectors": 2, "frequency_cm-1": 27, "speed_km_per_s": 3.4, "lifetime_ps": 140, "percent_of_heat": 1.8}, {"branch": 3, "at": "q = (1/5, 0, 0)", "equivalent_wavevectors": 2, "frequency_cm-1": 45, "speed_km_per_s": 7.7, "lifetime_ps": 34, "percent_of_heat": 1.6}, {"branch": 2, "at": "q = (1/5, 0, 0)", "equivalent_wavevectors": 2, "frequency_cm-1": 25, "speed_km_per_s": 5.0, "lifetime_ps": 71, "percent_of_heat": 1.4}], "heat_capacity_weighted_anharmonic_linewidth_percent_of_frequency": 1.8, "cubic_forces_at_classical_thermal_displacements_percent_of_harmonic": 18, "four_phonon_percent_of_heat_carrying_phonons_scattering": 6, "tunnelling_percent_of_conductivity": 4}, "ground_state": {"method": "r²SCAN+U", "program": "dft", "energy_above_hull_meV_per_atom": 48, "magnetic_order": "none"}, "notes_on_the_results": {"notes": ["The conductivity would be 6% higher without four-phonon scattering, and 1% lower in the relaxation-time approximation.", "Our own correction for the longest sound waves, which phono3py's mesh samples poorly, gives 11% of the conductivity.", "Tunnelling isn't calculated again for the mean values without four-phonon scattering, with one isotope of each element and in grains, but is held at 0.47 W/(m K).", "By the fitted force constants, the lowest optical mode at Γ is 123 cm⁻¹, moving the atoms mostly along b, with 89% of its kinetic energy on Nb; and the lowest mode of the waves that double the cell, at q = (0, 0, 1/2), is 67 cm⁻¹, moving the atoms mostly along a, with 44% of its kinetic energy on Nb, 29% on Co and 27% on O.", "A separate calculation of its harmonic spectrum, by frozen waves, found no imaginary mode at its own wavevectors."]}, "run_times": {"this_property": ["Drawing of randomly displaced supercells: 2 s on 4 vCPUs (Intel Xeon).", "r²SCAN+U single point, 90 runs: from 12 s (36 atoms, 2×2×2 k-mesh) to 32 s (48 atoms, 8 k-points) on 4 vCPUs (AMD EPYC), summing to 32 min.", "r²SCAN+U single point, 32 runs (60 atoms): from 9 s to 19 s (both of those: 2×2×2 k-mesh) on 16 vCPUs (AMD EPYC), summing to 7.3 min.", "r²SCAN+U DFPT permittivity and Born charges with their ground state (12 atoms, 120 k-points, 480-point k-mesh for the field's response in a reduced basis, 1,024-point k-mesh for the sum of the electric susceptibility): 4.4 min on 16 vCPUs (AMD EPYC).", "phono3py and FourPhonon, phonon Boltzmann transport with three-phonon scattering and randomly sampled four-phonon processes, after a fit of force constants to given forces (12 atoms, 910 three-phonon q-points): 6.5 min on 16 vCPUs (Intel Xeon).", "Together these used 7.0 vCPU-hours."]}}